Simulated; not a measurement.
{"formula": "Ti5AgSn3", "space_group": "P6_3/mcm", "property": "Mössbauer parameters", "of": {"nucleus": "119Sn"}, "method": {"name": "r²SCAN", "program": "dft", "known_error": "In our tests its isomer shifts missed 27 measured ones by 0.12 mm/s on average, and its splittings were typically a quarter off, and too large for tin(II)."}, "notes": ["The parameters are for atoms at rest. Velocities are for the γ ray of 23.87 keV. The splitting has the sign of eQVzz, for the excited level's tabulated quadrupole moment Q of −132 mb (Stone, IAEA, INDC(NDS)-0833, 2021).", "The hyperfine field rests on the calculated magnetic order, leaves out its orbital and dipolar parts, and isn't given as a value. At Sb in Pd₂MnSb it was 15% too large (Phys. Rev. C 13, OSTI 7362589).", "The isomer shift is against CaSnO₃ or SnO₂, from the density at the nucleus by a straight line that is fitted to the measured shifts of 27 sites. How well it ranks similar crystals hasn't been tested.", "Spin–orbit coupling is left out, which can move the gradients at and beside Sn. In our tests it moved some heavy elements' by next to nothing, and Bi's in Bi₂Se₃ by over half.", "The gradients are those of the magnetic state, whose order, uneven filling of the orbitals or slight distortion can give a site a gradient or an asymmetry that the structure's symmetry forbids.", "The remaining notes are on the crystal's structure and ground state.", "r²SCAN can give a metal moments that are too large, or that the real one lacks, and can choose the wrong order."], "caution": "The crystal's structure or ground state is in some doubt; see the notes after the results.", "values": {"sites": {"Sn": {"isomer_shift_mm_per_s": 1.69, "quadrupole_splitting_mm_per_s": -0.5, "Vzz_1e21_V_per_m2": 5.46, "asymmetry": 0.79, "Vzz_axis": "along c", "contact_hyperfine_field_T": null}}}, "structure": {"cell": {"a": 8.264, "c": 5.633}, "sites": [["Ti", "4d", "1/3", "2/3", 0], ["Ti", "6g", 0.289, 0, 0.25], ["Ag", "2b", 0, 0, 0], ["Sn", "6g", 0.6256, 0, 0.25]], "relaxed_in": "r²SCAN", "starting_structure": "a calculated one from the Materials Project"}, "ground_state": {"method": "r²SCAN", "program": "dft", "energy_above_hull_meV_per_atom": 19, "magnetic_order": "ferromagnetic", "kind_of_order_is_decided_in_this_method": false}, "notes_on_the_results": {"notes": ["At Sn the calculation gives a contact hyperfine field of −10.0 T, counted as positive along the crystal's net spin moment.", "By Löwdin's projections, Sn's valence shell holds 1.40 s and 3.33 p electrons, of which the p orbital along the axis of Vzz holds 1.06 electrons, and the two across it 1.13 each on average. These counts move charge from anions to cations, so they compare only between sites with like neighbours, and to about 0.03 electron. In our tests an imbalance of under 0.2 electron followed the gradient poorly. In a few test crystals an s electron was worth about +3.6 mm/s of shift, and a p electron −0.4.", "The remaining notes are on the crystal's structure and ground state.", "The magnetic order is undecided, since the lowest states are too close to rank with confidence."]}, "run_times": {"this_property": ["r²SCAN single point with electric field gradients, 2 runs (18 atoms, spin-polarised): 50 s (324 k-points) and 89 s (768 k-points) on 16 vCPUs (AMD EPYC).", "r²SCAN single point, 2 runs (18 atoms, 360 k-points, spin-polarised): 80 s to 2.8 min each on 16 vCPUs (AMD EPYC).", "Together these used 1.7 vCPU-hours."]}}